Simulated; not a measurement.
{"formula": "K5V3F14", "space_group": "Cccm", "property": "band gap and magnetic moments under pressure", "method": {"name": "r²SCAN+U (U = 1 eV on V), from cells of slightly less and more volume with the shape and atoms relaxed, at 0 K", "program": "dft", "known_error": "In our tests of r²SCAN on nine mostly stiff crystals without moments, the gap's dE/d ln V was on average 1.0 eV from the measured one and its dE/dP 7 meV per GPa, though a soft crystal's error per GPa can be many times that, and those tests say nothing of a magnet's slopes."}, "notes": ["The remaining notes are on the crystal's structure and ground state.", "The crystal's structure is within 0.1 Å of space group P4/mnc.", "In our tests on five chlorides and bromides, the gap in r²SCAN with a U was up to 1.5 eV too narrow. We have tested no fluoride, whose gap may be several eV too narrow.", "r²SCAN+U can choose the wrong magnetic order, or give one to a crystal that really has none.", "With a U, an order of the d orbitals can distort a crystal far more than it really does."], "caution": "Some of these results are doubtful; see the notes after them.", "structure": {"cell": {"a": 10.7, "b": 10.734, "c": 11.714}, "sites": [["K", "4e", 0.25, 0.25, 0], ["K", "8g", 0.2117, 0, 0.25], ["K", "8h", 0, 0.2869, 0.25], ["V", "4c", 0, 0, 0], ["V", "4d", 0, 0.5, 0], ["V", "4f", 0.25, 0.75, 0], ["F", "8k", 0.25, 0.25, 0.3354], ["F", "8l", 0.0882, 0.6675, 0], ["F", "8l", 0.1682, 0.9168, 0], ["F", "16m", 0.0622, 0.1117, 0.1142], ["F", "16m", 0.1103, 0.4363, 0.114]], "relaxed_in": "r²SCAN+U (U = 1 eV on V)", "starting_structure": "a calculated one from the Materials Project"}, "values": {"gap_slope_with_pressure_meV_per_GPa": -15.0, "gap_slope_with_log_volume_eV": 0.52, "least_direct_gap_slope_with_log_volume_eV": 0.52, "log_moment_slope_with_log_volume": 0.02, "hydrostatic_bulk_modulus_GPa": 34.7}, "ground_state": {"method": "r²SCAN+U", "program": "dft", "energy_above_hull_meV_per_atom": 0, "band_gap_eV": 1.56, "magnetic_order": "antiferromagnetic", "kind_of_order_is_decided_in_this_method": false}, "notes_on_the_results": {"notes": ["With 2% less and more volume (steps of 0.02 in ln V), and the shape and atoms relaxed, in the same magnetic order, the pressure changes by +0.73 and −0.66 GPa, which is a bulk modulus of 34.7 GPa. Each 1% of volume changes a by 0.41%, b by 0.40% and c by 0.19%.", "The r²SCAN+U gap changes by −10 meV when squeezed and by +11 meV when stretched, so dE/d ln V is 0.52 eV and dE/dP is −15.0 meV per GPa.", "The gap stays direct, so the least direct gap has nearly the same slope.", "The integral of the spin density's size, which is 0.28 μB per atom, changes by −0.05% when squeezed and by +0.05% when stretched, so d ln m/d ln V is 0.02.", "A slope of under 1 eV in the volume is within the method's error, so even its sign is unsure.", "The remaining notes are on the crystal's structure and ground state.", "The crystal's relaxation began in space group P4/mnc with 44 atoms in the primitive cell, and didn't keep that symmetry.", "The magnetic order is undecided, since the lowest states are too close to rank with confidence."]}, "run_times": {"this_property": ["r²SCAN+U relaxation in a fixed cell, 6 runs (44 atoms, 72 k-points, spin-polarised): from 1.9 min (2 steps) to 6.3 min (5 steps) on 16 vCPUs (AMD EPYC), summing to 23 min.", "r²SCAN+U single point with band energies, 3 runs (44 atoms, 72 k-points, bands at 17 k-points, spin-polarised): 72 s to 1.9 min each on 16 vCPUs, summing to 4.3 min.", "Together these used 7.3 vCPU-hours."]}}